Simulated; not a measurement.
{"formula": "Zr4Ni", "space_group": "P-1", "property": "plasma frequency and Fermi velocity", "method": {"name": "r²SCAN", "program": "The DFT code and BoltzTraP2 26.3.1", "known_error": "In our tests on 28 metals, its plasma frequencies missed the measured ones by 13% in the median and were mostly too high, most of all in the magnets Fe and FeSn, at 1.7 and 2.6 times the measured."}, "notes": ["BoltzTraP2 interpolated the bands from 12211 irreducible k-points. The sums over the Fermi surface are at 300 K, without spin–orbit coupling. The plasma frequency is Drude's, unscreened. All electrons are taken to have one mean free path λ, which isn't calculated. Correlations that make electrons heavier are left out."], "values": {"plasma_frequency_eV": 2.3, "rms_fermi_velocity_1e5_m_per_s": 2.0, "resistivity_times_mean_free_path_1e-16_ohm_m2": 20.2, "lowest_plasma_frequency_eV": 1.95, "highest_plasma_frequency_eV": 2.63, "resistivity_times_mean_free_path_along_best_axis_1e-16_ohm_m2": 15.9, "resistivity_times_mean_free_path_along_worst_axis_1e-16_ohm_m2": 26.3}, "structure": {"cell": {"a": 5.037, "b": 5.583, "c": 8.406, "alpha": 72.56, "beta": 85.79, "gamma": 65.8}, "sites": [["Zr", "2i", 0.081, 0.3695, 0.3708], ["Zr", "2i", 0.2041, 0.2092, 0.0037], ["Zr", "2i", 0.284, 0.8576, 0.7481], ["Zr", "2i", 0.3955, 0.7579, 0.3673], ["Ni", "2i", 0.3231, 0.6434, 0.0845]], "relaxed_in": "r²SCAN", "starting_structure": "a calculated one from the Alexandria database"}, "ground_state": {"method": "r²SCAN", "program": "dft", "energy_above_hull_meV_per_atom": 48, "magnetic_order": "none"}, "notes_on_the_results": {"notes": ["The plasma frequency is 2.63 eV at 11° from a, 2.26 at 11° from the normal to the ab plane and 1.95 at 19° from b, with a root mean square of 2.30. On their own k-mesh, these sums have 1.03 states per eV and atom at the Fermi level.", "The resistivity times λ is 15.9 × 10⁻¹⁶ Ω m² at 17° from the normal to the bc plane, 21.0 at 15° from the normal to the ab plane and 26.3 at 13° from b, with a harmonic mean of 20.2."]}, "run_times": {"this_property": ["r²SCAN single point with band energies, 22 runs (10 atoms, 252 k-points): from 16 s (bands at 181 k-points) to 55 s (bands at 1,047 k-points) on 16 vCPUs (AMD EPYC), summing to 13 min.", "BoltzTraP2, band interpolation and Boltzmann transport, 3 runs (10 atoms): from 4 s (8 bands, 181 irreducible k-points) to 10 s (9 bands, 1,444 irreducible k-points) on 4 vCPUs (AMD EPYC), summing to 19 s.", "BoltzTraP2, band interpolation and Boltzmann transport, 2 runs (10 atoms, 9 bands): 32 s (4,188 irreducible k-points) and 5.9 min (12,211 irreducible k-points) on 32 vCPUs (Intel Xeon).", "Together these used 6.8 vCPU-hours."]}}